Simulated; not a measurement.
{"formula": "Li2Ni3GaO8", "space_group": "C2/m", "property": "magnetic ground state among collinear orders", "method": {"name": "r²SCAN+U (U = 2.4 eV on Ni)", "program": "dft", "known_error": "On oxides and halides with a U in our tests, it told rightly whether a magnet has a net moment or is an antiferromagnet in 158 of 184, missed measured ordered moments by 0.3 μB on average, and gave an order to 10 of 11 that really have none. Its competing phases and elements may have used any of our builds. Put on one zero, their energies agreed within 0.13 meV per atom in nine of ten, but about one magnetic run in fifty ended in another state."}, "notes": ["The moments are spins alone, and a site's is that within a sphere whose radius is about 0.4 of its atom's shortest bond.", "A label such as Ni1 counts that element's sites, in the structure's order.", "In our tests on oxides, the gap in r²SCAN with a U missed measured ones by 0.5 eV on average, and was about as often too wide as too narrow.", "With a U, an order of the d orbitals can distort a crystal far more than it really does."], "caution": "Some of these results are doubtful; see the notes after them.", "structure": {"cell": {"a": 9.987, "b": 5.606, "c": 5.686, "beta": 124.41}, "sites": [["Li", "4i", 0.3875, 0, 0.1284], ["Ni", "2a", 0, 0, 0], ["Ni", "4f", 0.25, 0.25, 0.5], ["Ga", "2c", 0, 0, 0.5], ["O", "4i", 0.241, 0, 0.7111], ["O", "4i", 0.2531, 0, 0.2855], ["O", "8j", 0.0233, 0.2278, 0.2639]], "relaxed_in": "r²SCAN+U (U = 2.4 eV on Ni)", "starting_structure": "a calculated one, made by putting other elements into a structure from the Materials Project or the Crystallography Open Database and relaxing it with the learned potential PET-OMat"}, "values": {"magnetic_order": "ferromagnetic", "kind_of_order_is_decided_in_this_method": true, "net_moment_μB_per_formula_unit": 1.0, "magnetisation_T": 0.089, "site_moments_μB": {"Ni1": 0.95, "O2": 0.08, "O3": -0.04}, "list_of_orders": [{"order": "parallel spins (0.5 μB on Ni)", "energy_meV_per_magnetic_atom": 0}, {"order": "spins opposed in none of the Ni–Ni pairs at 2.85 Å, none at 4.93 Å and all at 4.96 Å (0.5 μB on Ni)", "energy_meV_per_magnetic_atom": 44}, {"order": "spins opposed in none of the Ni–Ni pairs at 2.85 Å, all at 4.93 Å and none at 4.96 Å", "energy_meV_per_magnetic_atom": 56}, {"order": "spins opposed in 2/3 of the Ni–Ni pairs at 2.85 Å, 2/3 at 4.93 Å and 1/3 at 4.96 Å (0.4 to 0.7 μB on Ni)", "energy_meV_per_magnetic_atom": 102}]}, "ground_state": {"method": "r²SCAN+U", "program": "dft", "energy_above_hull_meV_per_atom": 13}, "notes_on_the_results": {"notes": ["By their coarse meshes of k-points, the list's energies can be several meV off.", "The crystal's relaxation began in space group R-3m with 14 atoms in the primitive cell, and didn't keep that symmetry.", "This is the lowest state found from eight collinear starts. The list's distances and energies, per magnetic atom, are from rougher runs with fewer k-points, on the structure relaxed from parallel spins. The list leaves out further states, from +107 up. The atoms that count as magnetic here are 1/3 of the Ni.", "The electrons with a U may settle in several states, and this is the lowest that a search found in this cell. The orbitals with a U have less symmetry than the starting structure, and the atoms were free to follow."]}}